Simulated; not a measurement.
{"formula": "CsClF4", "space_group": "I4/mcm", "property": "spin–orbit splittings at the band edges", "method": {"name": "r²SCAN with spin–orbit coupling", "program": "dft", "known_error": "In our tests on 11 semiconductors with no atom heavier than tellurium, r²SCAN's split-off energies were typically 5% under the measured ones (in Carrier and Wei, arXiv:cond-mat/0403409), while its gaps are usually too narrow, and its spin splittings have had only one test against measurement (Sakano et al., arXiv:1205.3005)."}, "notes": ["The bands, and so the gap, were made self-consistent with spin–orbit coupling, with no atom moved.", "The crystal has an inversion, which with time reversal keeps every level twofold, so no band's spins are split.", "Coordinates of k are in the reciprocal axes of the conventional cell.", "The remaining notes are on the crystal's structure and ground state.", "The gap of a halide in r²SCAN is typically 25 to 35% too narrow, by our tests."], "values": {"r²SCAN_gap_without_the_coupling_eV": 4.11, "r²SCAN_gap_with_the_coupling_eV": 4.1, "valence_top_at": "Γ", "conduction_bottom_at": "zone-boundary point k = (0, 0, 1)", "valence_spin_splitting_meV": 0, "valence_spin_splitting_coefficient_α_eV_Å": 0, "conduction_spin_splitting_meV": 0, "conduction_spin_splitting_coefficient_α_eV_Å": 0}, "structure": {"cell": {"a": 6.665, "c": 11.638}, "sites": [["Cs", "4a", 0, 0, 0.25], ["Cl", "4d", 0, 0.5, 0], ["F", "16l", 0.1364, 0.6364, 0.1102]], "relaxed_in": "r²SCAN", "starting_structure": "a calculated one, made by putting other elements into a structure from the Materials Project or the Crystallography Open Database and relaxing it with the learned potential PET-OMat"}, "ground_state": {"method": "r²SCAN", "program": "dft", "energy_above_hull_meV_per_atom": 15, "magnetic_order": "none"}, "notes_on_the_results": {"notes": ["Without the coupling, neither edge is a threefold level that lies clear of the other bands, so no split-off energy is given.", "The remaining notes are on the crystal's structure and ground state.", "The crystal lies 15 meV per atom above another structure of this formula, one from Alexandria in space group C2/c."]}, "run_times": {"this_property": ["r²SCAN+SOC single point with band energies (12 atoms, 32 k-points, with a search for the band edges over many further k-points): 8 s on 16 vCPUs (Intel Xeon)."]}}